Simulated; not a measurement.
{"formula": "Ag2AlF5", "space_group": "Immm", "property": "dielectric response", "method": {"name": "r²SCAN perturbation theory, at 0 K", "program": "dft", "known_error": "In our tests against measurements, in r²SCAN, electronic permittivities under 5, in transition metals' compounds, were typically 10% off (4 crystals), and static ones under 20 were 4% off (85, mostly measured at room temperature)."}, "notes": ["The indices and the reflectance, at normal incidence, hold well below the gap and above the vibrations, and the polarisability is by Clausius and Mossotti's relation. A single permittivity is a mean over directions, and the single index and the reflectance follow from the mean electronic permittivity. The principal indices are listed lowest first, and the birefringence is their spread.", "Tensors have x along a and y in the plane of a and b, and a Born tensor is that of the atom at its site's listed position, with a row for each direction of the field. An element's sites are numbered in the structure's order.", "The listed frequencies are harmonic, at Γ and transverse, with each degenerate set given once. Stability away from Γ wasn't calculated.", "The remaining notes are on the crystal's structure and ground state.", "r²SCAN puts Cu's and Ag's filled d levels too high, so such a compound's gap is typically 1 to 2 eV too narrow, and can close."], "structure": {"cell": {"a": 3.689, "b": 5.639, "c": 9.931}, "sites": [["Ag", "4i", 0, 0, 0.3527], ["Al", "2a", 0, 0, 0], ["F", "2b", 0, 0.5, 0.5], ["F", "8l", 0, 0.2247, 0.128]], "relaxed_in": "r²SCAN", "starting_structure": "a calculated one from the Alexandria database"}, "values": {"static_permittivity": 6.82, "electronic_permittivity": 2.64, "ionic_permittivity": 4.19, "refractive_index": 1.62, "principal_refractive_indices": [1.603, 1.607, 1.661], "birefringence": 0.059, "reflectance_below_the_gap": 0.057, "electronic_polarisability_Å3_per_formula_unit": 8.7, "static_permittivity_tensor": [[6.17, 0, 0], [0, 6.72, 0], [0, 0, 7.58]], "electronic_permittivity_tensor": [[2.57, 0, 0], [0, 2.58, 0], [0, 0, 2.76]], "born_charges_e": [{"site": "Ag", "mean": 1.37, "tensor": [[1.51, 0, 0], [0, 1.46, 0], [0, 0, 1.15]]}, {"site": "Al", "mean": 2.98, "tensor": [[2.93, 0, 0], [0, 3.16, 0], [0, 0, 2.83]]}, {"site": "F1", "mean": -1.13, "tensor": [[-1.71, 0, 0], [0, -0.97, 0], [0, 0, -0.71]]}, {"site": "F2", "mean": -1.15, "tensor": [[-1.06, 0, 0], [0, -1.28, -0.12], [0, 0.02, -1.1]]}], "infrared_active_frequencies_cm-1": [104, 143, 155, 230, 239, 325, 368, 387, 569, 590, 599], "permittivity_that_each_adds": [1.24, 0.89, 0.37, 0.13, 0.07, 0.72, 0.1, 0.12, 0.11, 0.26, 0.17], "other_optical_frequencies_cm-1": [79, 85, 96, 129, 194, 224, 272, 330, 400, 527], "highest_polar_longitudinal_frequency_cm-1": 682}, "ground_state": {"method": "r²SCAN", "program": "dft", "energy_above_hull_meV_per_atom": 0, "magnetic_order": "none"}, "notes_on_the_results": {"notes": ["Of the 4.19 that the ions add to the mean permittivity, 1.24 comes from the vibration at 104 cm⁻¹ (kinetic energy 55% F and 35% Ag), 0.89 from that at 143 cm⁻¹ (57% F, 33% Ag and 10% Al) and 0.72 from that at 325 cm⁻¹ (51% Al and 48% F). The polar vibrations' mean frequency, weighted by what each adds and taken over inverse squares, is 149 cm⁻¹.", "The lowest optical vibration's kinetic energy is 95% Ag, and the highest one's 58% Al and 42% F.", "The structure's symmetry forbids piezoelectricity."]}, "run_times": {"this_property": ["r²SCAN DFPT Γ-point phonons, permittivity and Born charges with their ground state (8 atoms, 135 k-points, further k-points of its own for the field's response): 41 s on 16 vCPUs (Intel Xeon)."]}}